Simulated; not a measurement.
{"formula": "Tl3VF6", "space_group": "R-3m", "property": "infrared spectrum", "method": {"name": "r²SCAN+U (U = 1 eV on V), from the harmonic vibrations at Γ and the Born charges, with those charges from Berry phases, and with the electronic permittivity in HSE06", "program": "dft", "known_error": "In our tests of r²SCAN on 200 measured infrared and Raman lines of 41 crystals, half of the frequencies were within 1.6% and nine in ten within 7%, soft ones worst, but no intensity was compared with a measurement; none of those tests was on a magnet."}, "notes": ["In our tests HSE06's electronic permittivity was 5% below the measured one in MnO, and 7 to 25% below PBEsol+U's in four oxides.", "By symmetry, the optical modes are 3A1g + 4Eg, seen in Raman spectra alone; 4A2u + 5Eu, seen in infrared spectra alone; and A1u + A2g, seen in neither.", "Only a few kinds of bond are examined in naming a mode's motion, so it may also stretch others.", "The lines are at their harmonic, transverse frequencies. Stability away from Γ wasn't calculated. Intensities are areas, averaged over directions and for a mole of the formula as it's written. A relative one has the largest as 100, and is null where symmetry forbids the line. Brackets give the direction of the field that is absorbed. Only the main shares of the kinetic energy are given.", "The values leave out spin–orbit coupling.", "The remaining notes are on the crystal's structure and ground state.", "In our tests on five chlorides and bromides, the gap in r²SCAN with a U was up to 1.5 eV too narrow. We have tested no fluoride, whose gap may be several eV too narrow.", "r²SCAN+U can choose the wrong magnetic order, or give one to a crystal that really has none.", "With a U, an order of the d orbitals can distort a crystal far more than it really does."], "caution": "The crystal's structure or ground state is in some doubt; see the notes after the results.", "structure": {"cell": {"a": 6.021, "c": 18.476}, "sites": [["Tl", "3a", 0, 0, 0], ["Tl", "6c", 0, 0, 0.2198], ["V", "3b", 0, 0, 0.5], ["F", "18h", 0.1562, 0.8438, 0.5578]], "relaxed_in": "r²SCAN+U (U = 1 eV on V)", "starting_structure": "a calculated one from the Materials Cloud three-dimensional crystals database, as copied in the data set Massive Atomic Diversity"}, "values": {"infrared_active_lines": 9, "strongest_line_cm-1": 473, "its_intensity_km_per_mol": 1649, "total_intensity_km_per_mol": 3092, "highest_polar_longitudinal_frequency_cm-1": 552, "lines": [{"frequency_cm-1": 42, "symmetry": "Eu (⊥ c)", "relative_intensity": 1, "raman_active": false, "kinetic_energy": "Tl 98%"}, {"frequency_cm-1": 44, "symmetry": "Eg", "relative_intensity": null, "raman_active": true, "kinetic_energy": "Tl 98%"}, {"frequency_cm-1": 48, "symmetry": "A2g", "relative_intensity": null, "raman_active": false, "kinetic_energy": "F 100%", "motion": "turns VF₆ groups"}, {"frequency_cm-1": 51, "symmetry": "A1g", "relative_intensity": null, "raman_active": true, "kinetic_energy": "Tl 100%"}, {"frequency_cm-1": 60, "symmetry": "Eg", "relative_intensity": null, "raman_active": true, "kinetic_energy": "F 99%", "motion": "turns VF₆ groups"}, {"frequency_cm-1": 65, "symmetry": "A2u (∥ c)", "relative_intensity": 2, "raman_active": false, "kinetic_energy": "Tl 97%"}, {"frequency_cm-1": 72, "symmetry": "Eu (⊥ c)", "relative_intensity": 33, "raman_active": false, "kinetic_energy": "F 64%, Tl 22%", "motion": "shifts VF₆ groups"}, {"frequency_cm-1": 76, "symmetry": "A2u (∥ c)", "relative_intensity": 11, "raman_active": false, "kinetic_energy": "F 49%, V 29%, Tl 23%", "motion": "shifts VF₆ groups"}, {"frequency_cm-1": 148, "symmetry": "Eu (⊥ c)", "relative_intensity": 0, "raman_active": false, "kinetic_energy": "F 100%", "motion": "bends VF₆ groups"}, {"frequency_cm-1": 196, "symmetry": "A1u", "relative_intensity": null, "raman_active": false, "kinetic_energy": "F 100%", "motion": "bends VF₆ groups"}, {"frequency_cm-1": 197, "symmetry": "Eg", "relative_intensity": null, "raman_active": true, "kinetic_energy": "F 99%", "motion": "bends VF₆ groups"}, {"frequency_cm-1": 218, "symmetry": "A1g", "relative_intensity": null, "raman_active": true, "kinetic_energy": "F 100%", "motion": "bends VF₆ groups"}, {"frequency_cm-1": 245, "symmetry": "A2u (∥ c)", "relative_intensity": 3, "raman_active": false, "kinetic_energy": "F 81%, V 18%", "motion": "bends VF₆ groups"}, {"frequency_cm-1": 257, "symmetry": "Eu (⊥ c)", "relative_intensity": 4, "raman_active": false, "kinetic_energy": "F 72%, V 27%", "motion": "bends VF₆ groups"}, {"frequency_cm-1": 318, "symmetry": "Eg", "relative_intensity": null, "raman_active": true, "kinetic_energy": "F 100%", "motion": "stretches V–F antisymmetrically"}, {"frequency_cm-1": 453, "symmetry": "A2u (∥ c)", "relative_intensity": 33, "raman_active": false, "kinetic_energy": "F 53%, V 46%", "motion": "stretches V–F antisymmetrically"}, {"frequency_cm-1": 473, "symmetry": "Eu (⊥ c)", "relative_intensity": 100, "raman_active": false, "kinetic_energy": "V 52%, F 48%", "motion": "stretches V–F antisymmetrically"}, {"frequency_cm-1": 516, "symmetry": "A1g", "relative_intensity": null, "raman_active": true, "kinetic_energy": "F 100%", "motion": "stretches V–F symmetrically"}]}, "ground_state": {"method": "r²SCAN+U", "program": "dft", "energy_above_hull_meV_per_atom": 3, "magnetic_order": "ferromagnetic", "kind_of_order_is_decided_in_this_method": false}, "notes_on_the_results": {"notes": ["The Born charges, as means over directions and each element's atoms, are 1.74 for Tl, 3.56 for V and −1.46 for F. A line's dipole needn't follow from the mean Born charges, since their principal values run from 1.31 to 2.75 for Tl, from 2.64 to 4.02 for V and from −2.15 to −1.04 for F.", "The remaining notes are on the crystal's structure and ground state.", "The crystal's relaxation moved far from the starting structure.", "The crystal's relaxation began in space group Fm-3m with 10 atoms in the primitive cell, and didn't keep that symmetry.", "The magnetic order is undecided, since the lowest states are too close to rank with confidence."]}, "run_times": {"this_property": ["r²SCAN+U finite-difference Γ-point phonons with their ground state (10 atoms, 108 k-points, spin-polarised): 64 s on 16 vCPUs (AMD EPYC).", "r²SCAN+U single point with Berry-phase polarisation, 7 runs (10 atoms, 5×5×5 k-mesh, spin-polarised): 15 to 46 s each on 4 vCPUs (AMD EPYC), summing to 4.3 min.", "r²SCAN+U single point with Berry-phase polarisation, 2 runs (10 atoms, 5×5×5 k-mesh, spin-polarised): 22 to 23 s each on 16 vCPUs (AMD EPYC).", "HSE06 single point (10 atoms, 25 k-points, spin-polarised): 31 s on 16 vCPUs (AMD EPYC).", "HSE06 DFPT permittivity and Born charges with their ground state (10 atoms, 25 k-points, further k-points of its own for the field's response, spin-polarised): 2.0 min on 16 vCPUs (AMD EPYC).", "Together these used 86 vCPU-minutes."]}}